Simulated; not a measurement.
{"formula": "Zr6InSn", "space_group": "P-6m2", "property": "plasma frequency and Fermi velocity", "method": {"name": "r²SCAN", "program": "The DFT code and BoltzTraP2 26.3.1", "known_error": "In our tests on 28 metals, its plasma frequencies missed the measured ones by 13% in the median and were mostly too high, most of all in the magnets Fe and FeSn, at 1.7 and 2.6 times the measured."}, "notes": ["BoltzTraP2 interpolated the bands from 270 irreducible k-points. The sums over the Fermi surface are at 300 K, without spin–orbit coupling. The plasma frequency is Drude's, unscreened. All electrons are taken to have one mean free path λ, which isn't calculated. Correlations that make electrons heavier are left out."], "structure": {"cell": {"a": 6.312, "c": 5.188}, "sites": [["Zr", "3j", 0.4978, 0.5022, 0], ["Zr", "3k", 0.8347, 0.1653, 0.5], ["In", "1a", 0, 0, 0], ["Sn", "1d", "1/3", "2/3", 0.5]], "relaxed_in": "r²SCAN", "starting_structure": "a calculated one from the Alexandria database"}, "values": {"plasma_frequency_eV": 2.57, "rms_fermi_velocity_1e5_m_per_s": 3.28, "resistivity_times_mean_free_path_1e-16_ohm_m2": 25.8, "lowest_plasma_frequency_eV": 1.96, "highest_plasma_frequency_eV": 3.49, "resistivity_times_mean_free_path_along_best_axis_1e-16_ohm_m2": 14.0, "resistivity_times_mean_free_path_along_worst_axis_1e-16_ohm_m2": 44.7}, "ground_state": {"method": "r²SCAN", "program": "dft", "energy_above_hull_meV_per_atom": 23, "magnetic_order": "none"}, "notes_on_the_results": {"notes": ["The plasma frequency is 1.96 eV in the ab plane and 3.49 along c, with a root mean square of 2.57. On their own k-mesh, these sums have 0.52 states per eV and atom at the Fermi level.", "The resistivity times λ is 44.7 × 10⁻¹⁶ Ω m² in the ab plane and 14.0 along c, with a harmonic mean of 25.8."]}, "run_times": {"this_property": ["r²SCAN single point with band energies, 2 runs (8 atoms, 392 k-points): 24 s (bands at 50 k-points) and 34 s (bands at 112 k-points) on 4 vCPUs (AMD EPYC).", "r²SCAN single point with band energies, 3 runs (8 atoms, 392 k-points): from 9 s (bands at 270 k-points) to 23 s (bands at 320 k-points) on 16 vCPUs (AMD EPYC), summing to 50 s.", "BoltzTraP2, band interpolation and Boltzmann transport, 3 runs (8 atoms, 7 bands): from 4 s (50 irreducible k-points) to 4 s (270 irreducible k-points) on 4 vCPUs (AMD EPYC), summing to 12 s.", "Together these used 18 vCPU-minutes."]}}